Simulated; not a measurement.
{"formula": "TaCl4", "space_group": "C2/m", "property": "relaxed structure and ground state", "method": {"name": "B3LYP", "program": "dft", "in_general": "The crystal is relaxed with density functional theory in a plane-wave PAW code, using B3LYP, a hybrid functional that was fitted to molecules, with a fifth of exact exchange, with spin. DFT starts from a learned potential's guess (PET-MAD or PET-OMat) where that lies near the starting structure, and from the starting structure too where the guess goes far. A few collinear magnetic orders are tried wherever a moment survives, and the relaxation keeps the starting symmetry unless such an order lowers it. All this is at 0 K, for perfectly ordered crystals, without zero-point energy, spin–orbit coupling, a Hubbard U or long-range dispersion forces. Here r²SCAN relaxes each crystal first and searches its magnetic orders. B3LYP then relaxes it again on a coarser k-mesh, and its energy is corrected to the usual mesh by the change that r²SCAN shows between the two. In HSE06, where we tested it, that leaves an error of about 2 meV per atom in an insulator, and up to 20 in a metal. Where both functionals give a crystal no moments and a gap of over 0.15 eV, and r²SCAN shows that the coarser mesh displaces its structure, that is corrected in the same way."}, "caution": "Some of these results are doubtful; see the notes after them.", "values": {"volume_Å3_per_atom": 62.88, "density_g_per_cm3": 1.7, "formation_energy_eV_per_atom": -1.493, "band_gap_eV": 2.73, "least_direct_gap_eV": 2.73, "magnetic_order": "none"}, "structure": {"cell": {"a": 19.264, "b": 6.903, "c": 12.43, "beta": 130.46}, "sites": [["Ta", "4g", 0, 0.2176, 0], ["Cl", "4i", 0.1321, 0, 0.1315], ["Cl", "4i", 0.3863, 0, 0.8868], ["Cl", "8j", 0.0014, 0.2436, 0.1869]], "relaxed_in": "B3LYP", "starting_structure": "a measured one from the Crystallography Open Database", "before_relaxation": {"space_group": "C2/m", "cell": {"a": 11.898, "b": 6.775, "c": 8.145, "beta": 131.53}, "sites": [["Ta", "4g", 0, 0.2203, 0], ["Cl", "4i", 0.2129, 0, 0.1855], ["Cl", "4i", 0.3129, 0, 0.8363], ["Cl", "8j", 0.023, 0.2438, 0.3017]]}}, "measured": ["The calculation began from the structure of COD 8103875 (Zeitschrift für Kristallographie 211, 818, 1996)."], "notes_on_the_results": {"notes": ["Relaxed TaCl₄: space group C2/m, which is within 0.1 Å of space group Immm, 10 atoms in the primitive cell, 62.88 Å³ per atom, 1.70 g/cm³", "Neighbours: Ta has 6 Cl (2 at 2.31, 2 at 2.45 and 2 at 2.56 Å) and 1 Ta at 3.00 Å [TaCl₆ octahedron, uneven bonds, angles 81 to 104°]. Cl1 has 2 Ta at 2.45 Å (76° apart). Cl2 has 2 Ta at 2.56 Å (99° apart). Cl3 has 1 Ta at 2.31 Å.", "The strongest bonds, judged by their lengths, form chains, and the shortest contact between those is Cl–Cl at 6.86 Å.", "Formation energy: −1.493 eV per atom, from bcc Ta (space group Im-3m) and Cl₂ molecules.", "Magnetism: no moments.", "r²SCAN had relaxed the crystal to 26.20 Å³ per atom.", "Band gap (B3LYP): 2.73 eV, direct, at Γ. The valence bands are as high at the zone-boundary point k = (1, 0, 0), to within 0.01 eV. On this structure r²SCAN's gap is 1.60 eV, and direct. Here k is in the reciprocal axes of the conventional cell."], "on_the_method": {"caveats": ["Its layers, chains or molecules are all but unbound in this functional, so its volume probably depends on where the relaxation stopped."]}}, "run_times": {"this_calculation": ["r²SCAN single point, 3 runs (10 atoms): from 8 s (12 k-points) to 18 s (80 k-points) on 4 vCPUs (Intel Xeon), summing to 36 s.", "r²SCAN relaxation (10 atoms, 45 k-points, 9 steps): 19 s on 4 vCPUs (Intel Xeon).", "r²SCAN relaxation (10 atoms, 144 k-points, 2 steps): 12 s on 16 vCPUs (Intel Xeon).", "B3LYP relaxation, 2 runs (10 atoms): 25 s (12 k-points, 2 steps) and 4.4 min (3×3×3 k-mesh, 22 steps) on 16 vCPUs (Intel Xeon).", "r²SCAN single point with band energies (10 atoms, 24 k-points, bands at 46 k-points): 11 s on 16 vCPUs (Intel Xeon).", "r²SCAN single point with band energies (10 atoms, 24 k-points, bands at 10 k-points): 12 s on 4 vCPUs (Intel Xeon).", "B3LYP single point (10 atoms, 24 k-points): 24 s on 32 vCPUs (Intel Xeon).", "Together these used 1.7 vCPU-hours."]}}